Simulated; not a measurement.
{"material": "amorphous SiO₂/largely crystalline HfO₂ with an oxide layer of 75% Li and 25% Eu", "family": "dipole layers between amorphous silica and largely crystalline hafnia", "design": {"dopant": "Li", "codopant": "Eu", "share": 25}, "added_cations_1e14_per_cm2": {"Eu": 1.81, "Li": 5.44}, "method": "Learned potentials made this structure. NEP89 quenched the two films, and PET-MAD relaxed them, and then, with every mass set to 25 u, melted the middle of the stack at 5000 K, held it at 3200 K for 4.5 ps, cooled it to 1400 K in 9 ps and then to 100 K, and relaxed it. r²SCAN in VASP at 420 eV (PAW, Γ point, dipole correction) then relaxed it for up to 12 steps, towards 0.12 eV/Å. Atoms tagged 0 stayed where the potentials put them, and those tagged 2 moved as one body. A threshold shift is the vacuum step of a blank, which is the same stack with a layer of HfO₂, less this stack's. The learned potential is poor for open 4f shells, so it melted Y in place of Eu, and only the DFT relaxation tells the two apart. There Eu is trivalent, with its 4f electrons held in the core, so their levels are left out of the gap. Our DFT code has no PAW file of Eu, Gd or Yb with 4f in the core, so VASP calculated these cells. The undoped ones are our DFT code's.", "check_against_measurements": "This method missed its check: for six elements, differences between mean shifts were 0.32 V off, where 0.25 was allowed and predicting no change gives 0.44. That supports a large change's direction, and not its size. The other quantities are unchecked. No measured shift was compared for Eu. No measured shift was compared for Li.", "limits": "There is no silicon channel, gate metal or fixed charge, and the layer was put at the interface by hand. The potentials have no explicit long-range electrostatics. PET-MAD's energies favour large dipoles more than r²SCAN's do, so it probably exaggerates differences between layers. The slab's free faces can set its gap. The melt's height is fixed by an assumed volume for each oxide, which the added thickness mostly repeats.", "note": "This is one small glass. Its step scatters from glass to glass by 0.6 to 1.2 V, depending on the layer, so only the mean of many is a prediction. A state's shares are of its weight inside VASP's PAW spheres, and another division would give other shares.", "zero_of_the_shifts": "The blank only adds HfO₂ to HfO₂, which should shift nothing, yet its vacuum step lies 0.26 ± 0.05 V from that of the stack with no layer, for an unknown cause. So the zero of these shifts is unsure by about that much, and those from the blank were mostly more negative than the measured ones.", "threshold_shift_of_all_cells_V": {"mean": -0.708, "standard_error": 0.075, "cells": 128, "mean_from_the_stack_with_no_layer": -0.443}, "r2SCAN": {"vacuum_step_hafnia_less_silica_eV": -0.599, "slab_gap_eV": 4.279, "highest_filled_state_shares": {"O": 0.93, "Si": 0.0, "Hf": 0.03, "Li": 0.01, "Eu": 0.03}, "lowest_empty_state_shares": {"O": 0.14, "Si": 0.0, "Hf": 0.85, "Li": 0.0, "Eu": 0.0}, "threshold_shift_V": -0.417, "largest_force_left_eV_per_angstrom": 0.08, "dopants": {"Eu": {"effective_coordination_number": 5.38, "oxygen_bond_angstrom": 2.331, "share_of_its_oxygens_on_Si": 0.64, "share_of_its_oxygens_on_Hf": 0.64}, "Li": {"effective_coordination_number": 3.33, "oxygen_bond_angstrom": 1.954, "share_of_its_oxygens_on_Si": 0.41, "share_of_its_oxygens_on_Hf": 0.71}}, "Si_O_Si_bridges": 43, "oxygens_on_one_Si": 10, "O_O_bonds": 0}, "structure_from_the_learned_potentials": {"cell_angstrom": [10.5, 10.5, 28.0], "elements": "O Si O O O Si Si Si Si O O Si O O O O Si O O O O O O Si O Si O O O O O Si O O O O Si O O Si O O Si O Si Si O O O Si Si Si Si O Si Si O Si O O O Si Si O O O O O O O O O O Hf O O O Hf Hf Hf O O O Hf O O O O Hf Hf Hf Hf O Hf Hf O O O O O Hf Hf O O O Hf Hf Hf O O O O O O O Hf O O O O O O O Hf O O Hf Hf Hf O O Hf O O O O Hf O O O O O O Hf O O Li O O O Eu Li Li Eu Li O Li Li", "tags": "10011101111111000001100011010111011110101011100001010001110100000111000122221112212121111111212211222121222122221112111221121212211122112211221211111111111111", "positions_angstrom": [[5.433, 8.298, 12.427], [4.524, 10.298, 5.839], [1.972, 4.996, 6.385], [3.152, 0.066, 9.617], [1.294, 8.565, 12.798], [4.519, 2.839, 12.081], [3.104, 3.962, 6.955], [2.064, 4.326, 12.688], [6.159, 8.94, 11.128], [0.882, 8.587, 10.24], [0.852, 3.266, 12.878], [0.919, 8.849, 14.39], [3.763, 1.414, 11.818], [7.468, 3.008, 10.459], [4.598, 0.019, 7.477], [3.506, 0.895, 5.175], [0.924, 6.164, 6.85], [7.426, 4.479, 6.232], [9.435, 8.549, 8.549], [2.285, 2.508, 9.914], [6.897, 10.329, 11.567], [1.912, 10.171, 6.78], [0.801, 6.593, 8.419], [9.848, 1.529, 6.183], [1.322, 0.428, 11.403], [8.166, 6.723, 11.029], [3.828, 8.836, 5.614], [8.6, 1.582, 12.262], [4.62, 3.964, 6.288], [3.567, 3.709, 13.097], [5.655, 6.312, 14.188], [10.461, 7.588, 9.357], [3.237, 8.404, 8.133], [6.03, 2.661, 12.618], [1.781, 5.572, 13.699], [8.358, 6.695, 12.608], [2.618, 1.114, 10.684], [7.57, 10.186, 7.432], [8.178, 4.121, 12.883], [2.565, 8.672, 6.659], [9.57, 9.681, 11.96], [9.697, 3.078, 6.59], [7.585, 2.897, 12.09], [7.413, 8.075, 10.583], [5.882, 7.96, 14.019], [2.15, 1.126, 6.058], [9.974, 0.565, 7.496], [9.91, 5.659, 6.466], [6.497, 2.114, 6.819], [0.687, 9.442, 11.594], [7.138, 0.727, 6.248], [8.451, 0.226, 11.342], [8.919, 4.444, 6.938], [8.658, 4.427, 8.556], [4.135, 9.626, 8.762], [7.329, 4.29, 9.482], [5.233, 9.112, 9.816], [3.066, 3.955, 9.943], [6.092, 4.233, 8.434], [1.512, 2.156, 15.559], [2.488, 2.455, 6.954], [8.942, 10.105, 8.314], [6.124, 3.7, 6.891], [1.508, 7.546, 6.176], [8.492, 1.073, 5.404], [7.18, 5.544, 10.499], [8.768, 0.32, 9.766], [9.613, 6.633, 10.336], [3.309, 4.565, 8.42], [6.03, 0.002, 5.303], [0.724, 1.404, 5.326], [4.518, 3.653, 10.656], [3.604, 2.809, 21.007], [5.354, 3.926, 21.288], [0.107, 5.336, 20.806], [5.348, 5.297, 22.757], [0.396, 6.703, 16.956], [7.21, 0.126, 18.706], [7.177, 5.304, 18.631], [7.107, 1.343, 22.397], [7.105, 0.086, 20.816], [1.788, 6.694, 18.996], [1.853, 0.047, 22.769], [2.045, 3.023, 17.253], [7.102, 8.06, 20.998], [5.36, 9.308, 19.089], [1.616, 1.383, 18.479], [7.235, 8.738, 14.341], [1.844, 8.193, 17.562], [3.709, 0.559, 18.654], [0.054, 5.461, 18.661], [0.031, 1.928, 14.306], [3.592, 5.337, 20.806], [8.886, 2.935, 16.811], [8.858, 3.925, 21.291], [8.851, 5.3, 22.758], [0.846, 10.461, 14.456], [5.276, 4.507, 19.078], [8.86, 0.047, 22.767], [5.355, 0.048, 22.771], [5.352, 9.178, 21.298], [3.46, 5.517, 18.657], [3.601, 0.085, 20.814], [1.782, 9.418, 19.192], [0.107, 2.81, 21.008], [3.598, 6.588, 22.391], [1.855, 3.927, 21.294], [0.02, 0.109, 18.704], [0.106, 0.087, 20.81], [0.1, 8.061, 21.001], [5.358, 2.49, 22.817], [1.847, 7.74, 22.821], [8.857, 1.353, 18.2], [6.29, 6.727, 17.44], [5.649, 1.342, 18.76], [3.606, 1.34, 22.397], [7.165, 3.952, 17.052], [0.094, 9.304, 17.163], [8.83, 4.189, 19.194], [1.857, 2.49, 22.825], [5.352, 7.737, 22.819], [3.482, 9.736, 17.184], [10.022, 8.072, 14.672], [7.099, 6.59, 22.387], [0.097, 3.847, 17.434], [7.097, 5.336, 20.802], [5.312, 8.471, 17.186], [8.852, 9.178, 21.294], [0.106, 1.339, 22.398], [7.116, 9.495, 17.015], [8.829, 6.618, 18.411], [9.143, 7.644, 16.623], [7.108, 2.811, 21.004], [8.848, 7.74, 22.818], [2.053, 8.176, 15.349], [1.994, 4.147, 19.124], [1.85, 9.178, 21.295], [3.6, 8.061, 21.007], [3.674, 7.136, 17.342], [3.776, 2.065, 17.321], [1.851, 5.298, 22.768], [8.856, 2.49, 22.824], [8.858, 9.46, 19.256], [0.1, 6.592, 22.391], [8.926, 1.355, 15.475], [9.74, 3.643, 15.076], [8.708, 8.378, 13.377], [4.777, 8.386, 15.158], [3.128, 4.738, 16.762], [8.486, 6.165, 15.557], [9.764, 5.462, 13.959], [2.431, 0.419, 15.645], [5.412, 2.935, 17.788], [3.412, 6.362, 15.128], [6.742, 5.624, 15.78], [2.241, 4.804, 11.086], [6.856, 5.467, 13.0], [7.739, 10.31, 15.343]]}, "structure_after_r2SCAN": {"cell_angstrom": [10.5, 10.5, 28.0], "elements": "O Si O O O Si Si Si Si O O Si O O O O Si O O O O O O Si O Si O O O O O Si O O O O Si O O Si O O Si O Si Si O O O Si Si Si Si O Si Si O Si O O O Si Si O O O O O O O O O O Hf O O O Hf Hf Hf O O O Hf O O O O Hf Hf Hf Hf O Hf Hf O O O O O Hf Hf O O O Hf Hf Hf O O O O O O O Hf O O O O O O O Hf O O Hf Hf Hf O O Hf O O O O Hf O O O O O O Hf O O Li O O O Eu Li Li Eu Li O Li Li", "tags": "10011101111111000001100011010111011110101011100001010001110100000111000122221112212121111111212211222121222122221112111221121212211122112211221211111111111111", "positions_angstrom": [[5.424, 8.336, 12.345], [4.524, 10.298, 5.839], [1.972, 4.996, 6.385], [3.167, 0.068, 9.621], [1.303, 8.612, 12.757], [4.524, 2.849, 12.076], [3.104, 3.962, 6.955], [2.071, 4.354, 12.642], [6.182, 8.977, 11.073], [0.893, 8.603, 10.212], [0.881, 3.275, 12.808], [0.921, 8.963, 14.335], [3.751, 1.43, 11.817], [7.445, 3.018, 10.449], [4.598, 0.019, 7.477], [3.506, 0.895, 5.175], [0.924, 6.164, 6.85], [7.426, 4.479, 6.232], [9.435, 8.549, 8.549], [2.303, 2.517, 9.888], [6.899, 10.372, 11.513], [1.912, 10.171, 6.78], [0.801, 6.593, 8.419], [9.848, 1.529, 6.183], [1.3, 0.463, 11.344], [8.154, 6.76, 10.991], [3.828, 8.836, 5.614], [8.608, 1.612, 12.239], [4.62, 3.964, 6.288], [3.577, 3.748, 13.072], [5.696, 6.414, 14.127], [10.468, 7.593, 9.357], [3.237, 8.404, 8.133], [6.032, 2.65, 12.615], [1.776, 5.617, 13.619], [8.296, 6.768, 12.574], [2.619, 1.131, 10.67], [7.57, 10.186, 7.432], [8.166, 4.174, 12.828], [2.565, 8.672, 6.659], [9.568, 9.702, 11.912], [9.697, 3.078, 6.59], [7.58, 2.923, 12.081], [7.435, 8.119, 10.514], [5.909, 8.059, 13.933], [2.15, 1.126, 6.058], [9.974, 0.565, 7.496], [9.91, 5.659, 6.466], [6.497, 2.114, 6.819], [0.686, 9.477, 11.554], [7.138, 0.727, 6.248], [8.456, 0.264, 11.315], [8.919, 4.444, 6.938], [8.658, 4.427, 8.556], [4.135, 9.626, 8.762], [7.326, 4.299, 9.479], [5.266, 9.121, 9.761], [3.083, 3.962, 9.934], [6.092, 4.233, 8.434], [1.499, 2.267, 15.494], [2.488, 2.455, 6.954], [8.942, 10.105, 8.314], [6.124, 3.7, 6.891], [1.508, 7.546, 6.176], [8.492, 1.073, 5.404], [7.175, 5.578, 10.458], [8.775, 0.356, 9.741], [9.622, 6.642, 10.341], [3.309, 4.565, 8.42], [6.03, 0.002, 5.303], [0.724, 1.404, 5.326], [4.534, 3.646, 10.642], [3.622, 2.992, 20.846], [5.372, 4.109, 21.127], [0.125, 5.519, 20.645], [5.366, 5.48, 22.596], [0.39, 6.871, 16.872], [7.245, 0.265, 18.56], [7.195, 5.449, 18.494], [7.125, 1.526, 22.236], [7.123, 0.269, 20.655], [1.811, 6.835, 18.868], [1.871, 0.23, 22.608], [2.052, 3.157, 17.162], [7.12, 8.243, 20.838], [5.383, 9.47, 18.947], [1.642, 1.534, 18.368], [7.243, 8.879, 14.208], [1.861, 8.325, 17.454], [3.741, 0.707, 18.506], [0.077, 5.62, 18.521], [0.026, 2.014, 14.257], [3.61, 5.52, 20.645], [8.902, 3.087, 16.739], [8.876, 4.108, 21.13], [8.869, 5.482, 22.597], [0.856, 10.576, 14.337], [5.295, 4.655, 18.944], [8.878, 0.23, 22.607], [5.373, 0.231, 22.61], [5.37, 9.361, 21.137], [3.48, 5.663, 18.532], [3.619, 0.268, 20.653], [1.81, 9.578, 19.049], [0.125, 2.993, 20.848], [3.616, 6.771, 22.231], [1.873, 4.11, 21.134], [0.048, 0.263, 18.565], [0.124, 0.27, 20.649], [0.118, 8.244, 20.84], [5.376, 2.673, 22.656], [1.865, 7.923, 22.66], [8.886, 1.496, 18.106], [6.297, 6.872, 17.337], [5.691, 1.47, 18.567], [3.624, 1.523, 22.236], [7.183, 4.098, 16.924], [0.123, 9.454, 17.046], [8.847, 4.328, 19.033], [1.875, 2.672, 22.664], [5.37, 7.92, 22.658], [3.517, 9.889, 17.044], [10.016, 8.211, 14.629], [7.117, 6.773, 22.226], [0.126, 4.011, 17.3], [7.115, 5.519, 20.641], [5.328, 8.614, 17.068], [8.87, 9.361, 21.133], [0.124, 1.522, 22.237], [7.176, 9.577, 16.895], [8.84, 6.767, 18.33], [9.122, 7.833, 16.587], [7.126, 2.994, 20.843], [8.866, 7.923, 22.657], [2.066, 8.299, 15.279], [2.006, 4.303, 18.996], [1.868, 9.361, 21.134], [3.618, 8.244, 20.846], [3.706, 7.292, 17.268], [3.789, 2.213, 17.188], [1.869, 5.481, 22.607], [8.874, 2.673, 22.663], [8.89, 9.609, 19.105], [0.118, 6.775, 22.23], [8.939, 1.463, 15.426], [9.728, 3.733, 14.991], [8.726, 8.457, 13.312], [4.809, 8.516, 15.06], [3.136, 4.869, 16.662], [8.494, 6.336, 15.538], [9.793, 5.603, 13.924], [2.504, 0.565, 15.545], [5.44, 3.094, 17.625], [3.448, 6.446, 15.016], [6.759, 5.744, 15.698], [2.259, 4.833, 11.048], [6.838, 5.511, 12.945], [7.739, 10.443, 15.216]]}, "run_times": ["melt and quench of 2 cells with the learned potential PET-MAD, 64 runs (158 atoms): 2,385 to 8,023 s each on 4 vCPUs (AMD EPYC, Intel Xeon).", "r²SCAN relaxation in VASP, 128 runs (158 atoms): 841 to 3,343 s each on 16 vCPUs (AMD EPYC, Intel Xeon).", "HSE06 single point in VASP, 4 runs (158 atoms): 1,158 to 1,667 s each on 16 vCPUs (AMD EPYC, Intel Xeon)."]}